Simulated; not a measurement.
{"formula": "CrSi2", "space_group": "P6_222", "property": "relaxed structure and ground state", "method": {"name": "r²SCAN", "program": "dft", "in_general": "The crystal is relaxed with density functional theory in a plane-wave PAW code, using r²SCAN, a meta-GGA functional, with spin. DFT starts from a learned potential's guess (PET-MAD or PET-OMat) where that lies near the starting structure, and from the starting structure too where the guess goes far. A few collinear magnetic orders are tried wherever a moment survives, and the relaxation keeps the starting symmetry unless such an order lowers it. All this is at 0 K, for perfectly ordered crystals, without zero-point energy, spin–orbit coupling, a Hubbard U or long-range dispersion forces.", "caveats": ["r²SCAN puts the magnetic metals Cr, Fe and Co too low in energy beside many of their compounds, so one that has been made can seem unstable, most of all where that element is among its competing phases. In our tests, the formation energies of CoSb, Co₂P, Zr₂Co, HfCo₂, FeGe, FeSi and Cr₃Si lay about 0.1 to 0.2 eV per atom above measured ones, but those of Pt's alloys with Cr or Fe (CrPt₃, FePt, FePt₃ and Fe₃Pt) lay about as far below."]}, "notes": ["r²SCAN puts the magnetic metals Cr, Fe and Co too low in energy beside many of their compounds, so one that has been made can seem unstable, most of all where that element is among its competing phases. In our tests, the formation energies of CoSb, Co₂P, Zr₂Co, HfCo₂, FeGe, FeSi and Cr₃Si lay about 0.1 to 0.2 eV per atom above measured ones, but those of Pt's alloys with Cr or Fe (CrPt₃, FePt, FePt₃ and Fe₃Pt) lay about as far below."], "values": {"volume_Å3_per_atom": 11.58, "density_g_per_cm3": 5.17, "formation_energy_eV_per_atom": -0.246, "cohesive_energy_eV_per_atom": 4.52, "band_gap_eV": 0.57, "least_direct_gap_eV": 0.79, "magnetic_order": "none"}, "structure": {"cell": {"a": 4.365, "c": 6.314}, "sites": [["Cr", "3c", 0.5, 0, 0], ["Si", "6i", 0.1662, 0.3324, 0]], "relaxed_in": "r²SCAN", "starting_structure": "a measured one from the Crystallography Open Database", "before_relaxation": {"space_group": "P6_222", "cell": {"a": 4.422, "c": 6.351}, "sites": [["Cr", "3c", 0.5, 0, 0], ["Si", "6i", 0.1667, 0.3334, 0]]}}, "measured": ["Measured at an unlisted temperature: a = 4.422 Å and c = 6.351 Å (Arkiv foer Kemi, Mineralogi och Geologi, A 11, 1, 1934; COD 1010033). Cells that old were often given in kX units, and so may be 0.2% too short. The relaxed volume is 3.1% smaller. In the measured cell, the relaxed fractional coordinates put every atom within 0.01 Å of its measured place."], "notes_on_the_results": {"notes": ["Relaxed CrSi₂: space group P6_222, 9 atoms in the primitive cell, 11.58 Å³ per atom, 5.17 g/cm³", "Neighbours: Cr has 10 Si (4 at 2.45 and 6 at 2.52 Å) and 4 Cr at 3.03 Å. Si has 5 Si (2 at 2.45, 1 at 2.51 and 2 at 2.52 Å) and 5 Cr (2 at 2.45 and 3 at 2.52 Å).", "Formation energy: −0.246 eV per atom, from antiferromagnetic bcc Cr (space group Im-3m) and Si (space group Fd-3m).", "Cohesive energy: 4.52 eV per atom, from free atoms. The elements' own are Cr 3.49, Si 4.67. The calculated values leave out spin–orbit coupling, which lowers the cohesive energy of this crystal by 0.01 eV per atom, to 4.51. That estimate has only the changes in the elements' own cohesive energies.", "Magnetism: no moments survive from a start with parallel spins.", "Band gap (r²SCAN): 0.57 eV, indirect, from L to M. The least direct gap is 0.79 eV, at L."]}, "run_times": {"this_calculation": ["r²SCAN single point, 3 runs (9 atoms): from 6 s (600 k-points) to 8 s (486 k-points) on 4 vCPUs (AMD EPYC), summing to 22 s.", "r²SCAN relaxation (9 atoms, 245 k-points, 5 steps): 6 s on 4 vCPUs (AMD EPYC).", "r²SCAN single point with band energies, 3 runs (9 atoms, 245 k-points): from 6 s (bands at 20 k-points) to 11 s (bands at 111 k-points) on 4 vCPUs (AMD EPYC), summing to 23 s.", "Together these used 3.4 vCPU-minutes."]}}